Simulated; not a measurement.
{"formula": "Na2In2ZrS6", "space_group": "C2/m", "property": "spin–orbit splittings at the band edges", "method": {"name": "r²SCAN with spin–orbit coupling", "program": "dft", "known_error": "In our tests on 11 semiconductors with no atom heavier than tellurium, r²SCAN's split-off energies were typically 5% under the measured ones (in Carrier and Wei, arXiv:cond-mat/0403409), while its gaps are usually too narrow, and its spin splittings have had only one test against measurement (Sakano et al., arXiv:1205.3005)."}, "notes": ["The bands, and so the gap, were made self-consistent with spin–orbit coupling, with no atom moved.", "The crystal has an inversion, which with time reversal keeps every level twofold, so no band's spins are split.", "Coordinates of k are in the reciprocal axes of the conventional cell.", "The remaining notes are on the crystal's structure and ground state.", "The gap in r²SCAN is typically 20 to 30% too narrow, by our tests."], "structure": {"cell": {"a": 6.574, "b": 11.252, "c": 7.114, "beta": 108.45}, "sites": [["Na", "4g", 0, 0.1691, 0], ["In", "4h", 0, 0.3319, 0.5], ["Zr", "2c", 0, 0, 0.5], ["S", "4i", 0.2544, 0, 0.2863], ["S", "8j", 0.2362, 0.1647, 0.7187]], "relaxed_in": "r²SCAN", "starting_structure": "a calculated one from the Alexandria database"}, "values": {"r²SCAN_gap_without_the_coupling_eV": 1.65, "r²SCAN_gap_with_the_coupling_eV": 1.65, "valence_top_at": "near k = (0.06, 1, −0.04)", "conduction_bottom_at": "zone-boundary point k = (0.5, 0.5, −0.5)", "valence_spin_splitting_meV": 0, "valence_spin_splitting_coefficient_α_eV_Å": 0, "conduction_spin_splitting_meV": 0, "conduction_spin_splitting_coefficient_α_eV_Å": 0}, "ground_state": {"method": "r²SCAN", "program": "dft", "energy_above_hull_meV_per_atom": 29, "magnetic_order": "none"}, "notes_on_the_results": {"notes": ["Without the coupling, neither edge is a threefold level that lies clear of the other bands, so no split-off energy is given."]}, "run_times": {"this_property": ["r²SCAN+SOC single point with band energies (11 atoms, 36 k-points, with a search for the band edges over many further k-points): 20 s on 16 vCPUs (Intel Xeon)."]}}